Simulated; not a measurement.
{"material": "amorphous As₁₁Ge₅Se₈₄", "nominal_atomic_percent": {"As": 11.0, "Ge": 5.0, "Se": 84.0}, "how_its_cells_were_made": "A learned potential (a NEP) cooled 6 melts of about 100 atoms (starting temperature 1200 K) at 0.7 K/ps, under 0.3 GPa, and another, PET-MAD, annealed them. VASP, in r²SCAN+rVV10 without spin, then relaxed each glass's atoms and volume at 0 K. The melts were cooled under a load, which was chosen to bring six trial glasses near their measured densities. So fast a quench leaves more disorder than a real glass has, and the composition may really crystallise or unmix.", "cell": "Number 6 of 6. One cell's values scatter about the glass's.", "atoms_in_the_cell": {"As": 10, "Ge": 5, "Se": 82}, "structure": {"method": "A learned potential's quench, last relaxed in r²SCAN+rVV10 by our DFT code.", "cubic_cell_side_angstrom": 14.389, "positions_angstrom": {"As": [[14.2, 4.53, 4.09], [11.55, 9.35, 2.21], [8.9, 7.18, 13.4], [5.0, 8.54, 7.05], [1.62, 3.12, 11.12], [6.18, 13.44, 11.19], [8.22, 5.99, 1.91], [11.73, 1.87, 14.08], [8.75, 11.47, 5.06], [4.64, 6.77, 4.24]], "Ge": [[3.35, 12.06, 4.41], [6.43, 0.18, 0.25], [13.01, 10.28, 9.87], [0.7, 12.17, 11.93], [2.13, 10.39, 1.74]], "Se": [[13.31, 12.56, 10.39], [9.64, 13.43, 12.08], [13.91, 7.68, 7.64], [14.23, 12.08, 14.15], [12.41, 0.55, 6.5], [13.99, 6.95, 3.99], [7.16, 5.03, 8.82], [10.76, 3.71, 3.18], [10.77, 9.61, 10.23], [2.21, 14.0, 11.79], [13.34, 1.13, 4.31], [9.42, 11.46, 0.31], [3.06, 13.51, 9.66], [9.76, 2.63, 10.38], [12.96, 4.11, 9.17], [11.33, 14.05, 0.64], [4.52, 5.41, 10.56], [0.71, 1.49, 0.19], [8.22, 8.11, 6.12], [7.76, 13.67, 2.07], [8.13, 10.26, 7.07], [14.16, 8.99, 11.5], [9.59, 2.58, 4.89], [7.64, 1.59, 13.12], [9.75, 0.51, 2.19], [12.5, 7.12, 5.85], [0.65, 4.49, 6.36], [1.67, 6.99, 1.66], [5.45, 9.0, 4.71], [4.53, 1.35, 1.12], [6.86, 0.33, 8.36], [1.71, 10.41, 4.1], [11.2, 2.54, 6.64], [9.22, 9.08, 2.92], [7.95, 9.82, 1.04], [1.91, 12.57, 0.8], [5.66, 12.68, 13.41], [8.21, 12.19, 10.67], [4.37, 11.97, 6.58], [2.0, 2.61, 6.13], [2.58, 14.32, 4.17], [6.89, 0.13, 5.97], [10.84, 0.51, 10.66], [3.1, 6.33, 14.25], [9.14, 4.94, 14.31], [3.45, 3.56, 4.56], [0.62, 8.9, 0.74], [11.56, 3.96, 11.07], [4.16, 2.44, 13.45], [9.08, 13.67, 5.98], [11.25, 10.01, 14.3], [6.25, 3.51, 13.36], [13.95, 10.03, 7.72], [4.68, 11.86, 10.13], [5.13, 1.88, 8.62], [9.83, 7.3, 7.71], [4.84, 11.94, 2.46], [6.67, 5.47, 4.73], [9.32, 5.03, 7.72], [6.01, 8.68, 10.23], [5.85, 3.72, 7.36], [0.05, 2.33, 9.41], [11.24, 7.28, 10.68], [3.18, 10.14, 7.4], [11.12, 11.02, 5.33], [13.39, 2.74, 1.27], [1.85, 3.9, 2.84], [6.04, 9.16, 12.54], [0.24, 4.61, 12.45], [1.6, 6.51, 12.48], [3.91, 7.69, 10.0], [4.43, 9.82, 1.53], [10.18, 5.96, 3.33], [2.72, 4.44, 9.42], [6.48, 7.03, 13.38], [0.28, 13.86, 3.52], [3.64, 6.64, 6.42], [6.87, 4.21, 2.76], [11.86, 11.56, 3.18], [1.81, 10.15, 11.33], [9.01, 6.74, 11.05], [13.6, 1.24, 12.7]]}}, "density": {"method": "The volume that VASP's r²SCAN+rVV10 gave after the learned potential's quench.", "known_error": "It was about 4% under the measured density in 32 chalcogenide glasses and films.", "g_per_cm3": 4.23}, "thermal_conductivity": {"method": "Calculated by the harmonic theory of Allen and Feldman, in r²SCAN+rVV10 without spin, by our plane-wave PAW DFT code. That relaxed the cell's atoms again at its volume, to 0.003 eV/Å, and found its force constants by perturbation theory, at 300 eV and Γ. They were interpolated to 4×4×4 wavevectors, with the long-ranged forces of the Born charges. A mode's diffusivity sums its couplings to the others by the heat flux, and we gave that sum's delta function a Gaussian's standard deviation of 0.37 meV, which is four spacings of the lower half of the modes. The modes have Bose–Einstein statistics, and the structure is frozen at every temperature. Anharmonicity, the long free paths of sound waves, any electrons' heat and a film's interfaces are left out.", "known_error": "It usually reads low, and it failed its check on changes. For about 35 chalcogenide glasses and films at room temperature, it gave a median of about 0.75 of the measured value, and 0.6 to 1.15 for eight in ten. Most bulk selenides read about 0.7, as did Ge₂Sb₂Te₅, the best-measured film, while one laboratory's films and two Te-rich glasses mostly read high. It followed the changes among bulk Ge–Ga–Se glasses, but among like tellurides it did worse than assuming none. Other temperatures are unchecked, and many such glasses soften or crystallise below 600 K.", "cautions": ["Some of these results are doubtful; see the notes after them."], "at_300_k_w_per_m_k": 0.13, "along_x_y_and_z_at_300_k_w_per_m_k": [0.127, 0.142, 0.121], "by_temperature_w_per_m_k": {"100 K": 0.121, "150 K": 0.126, "200 K": 0.128, "250 K": 0.129, "300 K": 0.13, "400 K": 0.131, "500 K": 0.131, "600 K": 0.131}, "notes_on_the_results": {"cautions": ["In this cell, some interpolated modes away from Γ are imaginary, and are left out.", "It had an imaginary mode of 2.3 cm⁻¹ at Γ, and was pushed along that and relaxed again."]}}, "dielectric_response": {"method": "Perturbation theory in r²SCAN+rVV10 by our DFT code, on one shifted k-point, with the ions' part from the harmonic modes at Γ. One soft mode can dominate that part in a cell.", "known_error": "These weren't checked against measurements, and defect levels in a quenched cell's gap can inflate them. In 99 chalcogenide cells the electronic constant was a median 6% above that of a method in VASP, and the static one 9%.", "electronic_dielectric_constant": 7.12, "static_dielectric_constant": 8.74, "mean_born_charges_e": {"As": 1.57, "Ge": 2.45, "Se": -0.34}}, "run_times": ["r²SCAN+rVV10 relaxation, perturbation theory with a field and Allen–Feldman sums in our DFT code (97 atoms): 2,170 s on 16 vCPUs (AMD EPYC)."]}